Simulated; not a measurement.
{"formula": "GaSnBiTe", "space_group": "R3m", "property": "Mössbauer parameters", "of": {"nucleus": "119Sn"}, "method": {"name": "r²SCAN+rVV10", "program": "dft", "known_error": "These runs use's own PAW data, which differ from the ground state's."}, "notes": ["The parameters are for atoms at rest. Velocities are for the γ ray of 23.87 keV. The splitting has the sign of eQVzz, for the excited level's tabulated quadrupole moment Q of −132 mb (Stone, IAEA, INDC(NDS)-0833, 2021).", "The isomer shift is against CaSnO₃ or SnO₂, from the density at the nucleus by a straight line that is fitted to the measured shifts of 27 sites. How well it ranks similar crystals hasn't been tested.", "Spin–orbit coupling is left out, which can move the gradients at and beside Sn, Bi and Te. In our tests it moved some heavy elements' by next to nothing, and Bi's in Bi₂Se₃ by over half."], "caution": "The crystal's structure or ground state is in some doubt; see the notes after the results.", "structure": {"cell": {"a": 4.295, "c": 25.515}, "sites": [["Ga", "3a", 0, 0, 0], ["Sn", "3a", 0, 0, 0.1021], ["Bi", "3a", 0, 0, 0.8254], ["Te", "3a", 0, 0, 0.2878]], "relaxed_in": "r²SCAN+rVV10", "starting_structure": "a calculated one from the Alexandria database"}, "values": {"sites": {"Sn": {"isomer_shift_mm_per_s": 1.97, "quadrupole_splitting_mm_per_s": 0.32, "Vzz_1e21_V_per_m2": -3.84, "asymmetry": 0, "Vzz_axis": "along c (towards a neighbouring Ga)"}}}, "ground_state": {"method": "r²SCAN+rVV10", "program": "dft", "energy_above_hull_meV_per_atom": 78, "magnetic_order": "none"}, "notes_on_the_results": {"notes": ["By Löwdin's projections in the DFT code, Sn's valence shell holds 1.36 s and 2.56 p electrons, of which the p orbital along the axis of Vzz holds 0.88 electrons, and the two across it 0.84 each on average. These counts move charge from anions to cations, so they compare only between sites with like neighbours, and to about 0.03 electron. In our tests an imbalance of under 0.2 electron followed the gradient poorly. In a few test crystals an s electron was worth about +3.6 mm/s of shift, and a p electron −0.4.", "The remaining notes are on the crystal's structure and ground state.", "The ground state's bands, in r²SCAN+rVV10, touch or overlap only slightly, and that functional can close a real gap.", "Spin–orbit coupling takes the ground state's density of states at the Fermi level from 0.04 to 0.11 per eV per atom."]}, "run_times": {"this_property": ["r²SCAN+rVV10 single point with electric field gradients (4 atoms, 8,788 k-points): 2.6 min on 4 vCPUs (Intel Xeon).", "r²SCAN+rVV10 single point with electric field gradients on a coarser k-mesh as a check (4 atoms, 3,200 k-points): 26 s on 4 vCPUs (Intel Xeon).", "r²SCAN+rVV10 single point (4 atoms, 338 k-points): 16 s on 4 vCPUs (AMD EPYC).", "Together these used 13 vCPU-minutes."]}}